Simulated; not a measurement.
{"formula": "NaTl2MnCl6", "space_group": "I4/m", "property": "relaxed structure and formation energy", "method": {"name": "r²SCAN+U+rVV10 (U = 1.7 eV on Mn)", "program": "our DFT code", "known_error": "On oxides and halides with a U in our tests, it missed measured formation enthalpies by 0.03 eV per atom and volumes by 2% on average. Its competing phases and elements may have used any of our builds. Put on one zero, their energies agreed within 0.13 meV per atom in nine of ten, but about one magnetic run in fifty ended in another state."}, "notes": ["A learned potential took the relaxation's first steps, and DFT finished it. No distortion of lower symmetry was looked for, except any that an order of spins or orbitals brings, so the crystal may be unstable against one.", "The values with spin–orbit coupling rest on a further run, with no atom moved and the spins started along c. All the others leave it out. In our tests on six compounds, our DFT code and VASP differed by 0.01 eV per atom on average in the coupling's effect on the formation energy.", "The hull is built from a list of measured and predicted phases of these elements, in the same method. Most of those were relaxed by a learned potential and then loosely by DFT, which in a few left the potential's cell as it was.", "The energies of the metals with a U, and of O₂, F₂ and Cl₂, each have a shift that is fitted to measured formation enthalpies.", "A label such as Cl1 counts that element's sites, in the structure's order.", "The formation energy is relative to bcc Na, hcp Tl, Mn's fitted energy and Cl₂'s fitted energy.", "Our list of phases has no other structure of this formula, so none was compared.", "In our tests on five chlorides and bromides, the gap in r²SCAN with a U was up to 1.5 eV too narrow.", "r²SCAN+U+rVV10 can choose the wrong magnetic order, or give one to a crystal that really has none."], "caution": "Some of these results are doubtful; see the notes after them.", "values": {"formation_energy_eV_per_atom": -1.404, "energy_above_hull_meV_per_atom": 49, "band_gap_eV": 0.72, "gap_is_direct": false, "least_direct_gap_eV": 0.81, "density_g_per_cm3": 4.62, "volume_Å3_per_atom": 25.14, "magnetic_order": "ferromagnetic", "kind_of_order_is_decided_in_this_method": true, "net_moment_μB_per_formula_unit": 4.0, "formation_energy_with_spin_orbit_eV_per_atom": -1.366, "band_gap_with_spin_orbit_eV": 0.73, "dimensions_of_bonding": 3, "is_polar": false, "nearest_neighbours_Å": {"Mn–Cl": 2.3, "Na–Cl": 2.68, "Tl–Cl": 3.27}, "neighbours": {"Na": "6 Cl (4 at 2.68 and 2 at 2.72 Å) [NaCl₆ octahedron]", "Tl": "8 Cl (4 at 3.27 and 4 at 3.43 Å) [4 more Cl at 4.00 Å]", "Mn": "6 Cl (4 at 2.30 and 2 at 2.61 Å) [MnCl₆ octahedron, uneven bonds]", "Cl1": "1 Mn at 2.61 Å, 1 Na at 2.72 Å and 4 Tl at 3.43 Å", "Cl2": "1 Mn at 2.30 Å, 1 Na at 2.68 Å and 2 Tl at 3.27 Å"}, "lowest_mixture_of_other_formulas": [{"formula": "TlMnCl3", "space_group": "Pnma", "share_of_atoms": 0.5, "formation_energy_eV_per_atom": -1.48, "structure_is_from": "the Materials Project"}, {"formula": "Na3TlCl6", "space_group": "P-31c", "share_of_atoms": 0.333, "formation_energy_eV_per_atom": -1.598, "structure_is_by_analogy": true}, {"formula": "Tl2Cl3", "space_group": "Pnma", "share_of_atoms": 0.167, "formation_energy_eV_per_atom": -1.08, "structure_is_from": "the Materials Project"}], "energy_above_that_mixture_meV_per_atom": 49}, "structure": {"cell": {"a": 6.866, "c": 10.667}, "sites": [["Na", "2a", 0, 0, 0], ["Tl", "4d", 0, 0.5, 0.25], ["Mn", "2b", 0, 0, 0.5], ["Cl", "4e", 0, 0, 0.255], ["Cl", "8h", 0.2135, 0.3267, 0]], "relaxed_in": "r²SCAN+U+rVV10 (U = 1.7 eV on Mn)", "before_relaxation": {"source": "a calculated one from the Alexandria database", "space_group": "P-1", "cell": {"a": 7.035, "b": 7.119, "c": 7.318, "alpha": 118.81, "beta": 117.64, "gamma": 90.35}, "sites": [["Na", "1a", 0, 0, 0], ["Tl", "2i", 0.2665, 0.7289, 0.4992], ["Mn", "1e", 0.5, 0.5, 0], ["Cl", "2i", 0.2048, 0.3167, 0.9672], ["Cl", "2i", 0.2772, 0.2852, 0.5083], ["Cl", "2i", 0.3393, 0.7834, 0.0156]]}}, "notes_on_the_results": {"notes": ["The crystal's relaxation began in space group P-1 with 10 atoms in the primitive cell, and ended within 0.03 Å of the higher symmetry of space group I4/m.", "Through its 6 Cl, Na shares edges with 8 Tl, and corners with 6 Mn. Through its 8 Cl, Tl shares edges with 4 Na, 6 Tl and 4 Mn, and corners with 4 Tl. Through its 6 Cl, Mn shares edges with 8 Tl, and corners with 6 Na.", "Occupations of the d shells' natural orbitals, out of 1 for each spin, with U = 1.7 eV on Mn: Mn, majority 1.00 × 3, 0.99, 0.59 and minority 0.25, 0.15, 0.07, 0.05 × 2.", "The electrons with a U may settle in several states, and this is the lowest that a search found in this cell.", "The band gap is indirect, from Γ to a point near k = (0.5, 0.5, 0.5). Both edges of the gap belong to the majority spin. The least direct gap within one spin lies at a point near k = (0.5, 0.5, 0.35). Here k is in the reciprocal axes of the conventional cell."]}, "run_times": {"relaxation_and_ground_state": ["The learned potential PET-OMat, first guess at the structure, which DFT may not use (10 atoms): 10 s on 4 vCPUs (Intel Xeon).", "Our DFT code, r²SCAN+U+rVV10 single point, 10 runs (spin-polarised): from 4 s (10 atoms, 48 k-points) to 34 s (40 atoms, 24 k-points, light settings) on 16 vCPUs, summing to 1.9 min.", "Our DFT code, r²SCAN+U+rVV10 single point, 2 runs (10 atoms, 3×3×3 k-mesh, spin-polarised, light settings): 12 to 13 s each on 4 vCPUs (Intel Xeon).", "Our DFT code, r²SCAN+U+rVV10 search for the lowest filling of the orbitals, 2 runs (10 atoms, 12 k-points, spin-polarised, light settings): 18 to 24 s each on 4 vCPUs.", "Our DFT code, r²SCAN+U+rVV10 relaxation, 8 runs (spin-polarised): from 10 s (10 atoms, 80 k-points, 3 steps) to 60 s (40 atoms, 24 k-points, 7 steps) on 16 vCPUs, summing to 3.5 min.", "Our DFT code, r²SCAN+U+rVV10 single point with band energies, 4 runs (10 atoms, spin-polarised): from 8 s (48 k-points, bands at 18 k-points) to 31 s (192 k-points, bands at 52 k-points) on 16 vCPUs, summing to 71 s.", "Our DFT code, r²SCAN+U+rVV10+SOC single point with band energies (10 atoms, 48 k-points, bands at 18 k-points): 10 s on 16 vCPUs (AMD EPYC).", "Together these used 1.9 vCPU-hours."]}}